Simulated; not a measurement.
{"formula": "CaAsN", "space_group": "P2_1/m", "property": "Bader charges", "method": {"name": "r²SCAN, with Bader's analysis of the density", "program": "our DFT code", "known_error": "In our tests on over 100 crystals, our DFT code's and VASP's mean charges of an element differed by 0.01 e in the median, and by about 0.3 e at most, in perchlorates, where our DFT code's match a calculation with all the electrons."}, "notes": ["A Bader charge is not an oxidation state: in a salt it's usually smaller, and in an alloy it also counts how the atoms share the space.", "Our own script averages the atoms' charges, and gives any maximum of the density on a bond between two like atoms of a non-metal or metalloid to those atoms.", "Electrons between the atoms, as in an electride, count as an atom's unless the density has a maximum there."], "caution": "The crystal's structure or ground state is in some doubt; see the notes after the results.", "structure": {"cell": {"a": 5.061, "b": 3.932, "c": 5.582, "beta": 97.69}, "sites": [["Ca", "2e", 0.2294, 0.25, 0.3848], ["As", "2e", 0.6712, 0.25, 0.0547], ["N", "2e", 0.7361, 0.25, 0.3788]], "relaxed_in": "r²SCAN", "starting_structure": "a calculated one from the Alexandria database"}, "values": {"mean_charges_e": {"Ca": 1.49, "As": 0.18, "N": -1.67}, "mean_basin_volumes_Å3": {"Ca": 13.0, "As": 24.3, "N": 17.8}}, "ground_state": {"method": "r²SCAN", "program": "our DFT code", "energy_above_hull_meV_per_atom": 68, "magnetic_order": "none"}, "notes_on_the_results": {"notes": ["The remaining notes are on the crystal's structure and ground state.", "The ground state's bands, in r²SCAN, touch or overlap only slightly, and that functional can close a real gap."]}, "run_times": {"this_property": ["Our DFT code, r²SCAN single point with Bader charges (6 atoms, 756 k-points): 26 s on 4 vCPUs (AMD EPYC)."]}}